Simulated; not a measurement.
{"property": "core-level binding energies and their shifts (XPS)", "surface": "α-cristobalite SiO₂(101) with 4.9 NH₂ per nm²", "species": "CO (carbon monoxide), after a reaction on the surface. It has become CH2NO (with NH2 from the slab, bonded to the surface's Si). Within the slab 1 Si–N and 1 N–H bonds opened.", "structure_from": "r²SCAN+rVV10 in our DFT code relaxed it, after a search with a learned potential. That search was for the whole adsorbate and met this product on the way, so other products may lie lower, and the barrier to it wasn't calculated. In that functional it lies at -0.64 eV from the clean slab and the free adsorbate.", "series": ["Core levels of the products of the adsorption of CO on α-cristobalite SiO₂(101), changing how the surface is ended"], "slab": "The slab was cut from the bulk crystal, with two sheets of tetrahedra. Its lowest layers are held at the bulk's places, and their cut bonds are capped with H. Its top was annealed with the learned potential PET-MAD-S 1.6, and r²SCAN+rVV10 then chose among several forms. Here its cell has 57 O, 32 Si, 24 H, 8 N and C in all, on 1.63 nm², which makes 0.61 of the added species per nm². Its top sheet keeps the crystal's tilts. In r²SCAN+rVV10 another pattern of tilts is lower, by 9 meV for each NH₂. The clean face is metastable, as a rearranged form of a slab of 120 atoms lies about 0.1 eV lower in r²SCAN+rVV10.", "definition": "A binding energy is the energy that takes one electron out of that atom's core shell, with the other electrons relaxed and the nuclei held, as in the main line of an X-ray photoelectron spectrum (XPS). It counts from the clean face's vacuum level, with the substrate's own lines held where they are on the clean face, as spectra are aligned in practice. A measured spectrum counts from the sample's Fermi level, and so lies several eV lower, so it's the distances between the lines here, the substrate's included, that compare with one. A shift is this line less the other, so that a positive one is a higher binding energy. Its initial-state part is the change in the depth of the shell's Kohn–Sham level without a hole, and its final-state part is the rest, which is negative where the hole is better screened. Satellites, multiplets and vibrations are left out.", "method": "Plane-wave PAW DFT in VASP 6.6.1, in r²SCAN, HSE06 and PBEsol, all on that one structure, with a cutoff of 450 eV, real-space projectors, Gaussian smearing of 0.05 eV, the Γ point, and the Coulomb kernel cut off across the vacuum. The PAW files are O, Si_GW, H, N_GW and C. Each energy is the difference of two self-consistent total energies, with and without the hole (ΔSCF). The hole is spherical and has no spin, and the rest of the core is frozen. The runs have no spin. The electron leaves the slab. Our own classical correction turns the thin slab, with a hole in every cell, into a thick solid with one hole. It treats the hole as a charge in a layered dielectric (after Komsa and Pasquarello, Phys. Rev. Lett. 110, 095505, 2013), whose permittivity is the slab's own answer to a field in r²SCAN. With a hole the bands' fillings are held, with few or no empty bands, so VASP's warnings of too few bands and of their order are expected. The energy is minimised until a step gains under 3 meV, or for at most 16 steps (twice, if those still gain over 30), in PBEsol from the ground state's orbitals, and then in each other functional from the last one's. That aims at the state which grows out of the ground state, though where the hole pulls an empty level down, electrons can drift into it. Charges are Bader's, from critic2, and count the hole's own. They're only a rough guide to a shift, since a hole makes its atom's basin swell, and the border between two atoms of one element moves easily. So a species' gain of Bader electrons overstates what the hole draws from the slab, most of all where its atom is bonded to the surface. A bond here is a distance within about 0.4 Å of the sum of two covalent radii.", "scale": "The calculation gives only differences, so each functional is made to match one measured line of each element, which no shift depends on: O 1s at 539.9 eV in H2O gas (as given by Ozaki et al., 2016); C 1s at 290.84 eV in CH4 gas (as given by Wang and Chong, 2025); Si 2p3/2 at 107.1 eV in SiH4 gas (our estimate from the 107.3 eV that Ozaki et al., 2016 give for Si 2p, which we take for the doublet's centre); N 1s at 405.52 eV in NH3 gas (as given by Jana and Herbert, 2023).", "known_errors": "Our lab check was on OH, water and small molecules on oxides, half of them on TiO₂. r²SCAN missed 14 measured shifts between two lines of one element in one sample by 0.30 eV on average, or 11% of their mean size (HSE06 by 0.31 eV and PBEsol by 0.29 eV), and by 1.1 at most, and had the right sign in 14 of the 14 of 0.2 eV or more. It missed 4 distances between lines of unlike elements by 0.34 eV on average, or 0.16% (HSE06 by 0.26 eV and PBEsol by 0.53 eV), and by 0.5 at most. That met our own marks. It had no case like this one, with such a species on this sort of substrate, so these values' errors may be larger. On the molecules by which we chose the PAW files, r²SCAN's shifts differed on average from those of all-electron PySCF, whose whole core relaxes, by 0.03 eV for O (2%; 8 molecules; 0.05 eV in the final-state part alone), 0.05 eV for C (1%; 10 molecules; 0.03 eV in the final-state part alone), 0.18 eV for Si (7%; 6 molecules; 0.11 eV in the final-state part alone) and 0.04 eV for N (1%; 8 molecules; 0.02 eV in the final-state part alone). In tests on a few insulators and semiconductors, a line moved by 0.03 eV on average and 0.16 at most with the holes twice as far apart, at the same coverage (21 holes, in PBEsol); by 0.03 eV on average and 0.10 at most with a thicker slab (9 holes, in PBEsol); by 0.01 eV on average and 0.08 at most with a finer k-mesh (15 holes, in PBEsol); by 0.03 eV on average and 0.13 at most with a cutoff of 600 eV and exact projectors (9 holes, in r²SCAN). Between our thin slabs of one compound, the distance of the substrate's own lines from each other varies by up to about 0.4 eV (0.7 in SrTiO₃). No shift of a surface species from a free molecule was checked against measurements, and such a one also has the error of the face's vacuum level. The lines are for this coverage, and include the field of the species in the other cells. In three PBEsol tests outside metals, a quarter of the coverage moved a line by 0.14 to 0.37 eV, or 14 to 27% of the species' change to the vacuum level. A line also depends on its structure: bonds 0.02 Å shorter moved one molecule's Hf 4f by 0.22 eV.", "substrate": {"about": "Its own lines are of a hole on one atom near the clean slab's middle, which is only 4 Å under its outermost atoms, moved by their initial-state shifts to the mean of that element's atoms there.", "binding_energy_eV": {"Si 2p3/2": {"r²SCAN": 107.02, "HSE06": 107.04, "PBEsol": 106.8}, "O 1s": {"r²SCAN": 536.35, "HSE06": 536.3, "PBEsol": 536.35}}, "electronic_permittivity_in_the_slab's_middle_in_r²SCAN": 2.2, "change_of_the_vacuum_level_from_the_clean_face's_in_r²SCAN_eV": 0.38}, "lines": [{"line": "O 1s", "atom": "O1", "which_is": "O in CHO, bonded to C, and to Si of the surface", "atoms_like_it_with_itself": 1, "bond_lengths_ang": {"C": [1.34], "surface Si": [1.65]}, "height_over_the_clean_face's_outermost_heavy_atom_ang": -0.1, "binding_energy_eV": {"r²SCAN": 537.43, "HSE06": 537.4, "PBEsol": 537.45}, "shifts": [{"from": "the substrate's own line", "eV": {"r²SCAN": 1.07, "HSE06": 1.1, "PBEsol": 1.1}, "initial-state_part_in_r²SCAN_eV": 1.03, "final-state_part_in_r²SCAN_eV": 0.04}, {"from": "free CO's O bonded to C", "eV": {"r²SCAN": -5.23, "HSE06": -5.21, "PBEsol": -5.29}, "initial-state_part_in_r²SCAN_eV": -2.77, "final-state_part_in_r²SCAN_eV": -2.46}], "in_r²SCAN": {"bader_charge_without_and_with_the_hole_e": [-1.4, -0.8], "species'_gain_of_bader_electrons_with_the_hole": 0.41, "correction_for_the_hole's_images_already_included_eV": 2.08}}, {"line": "C 1s", "atom": "C2", "which_is": "C in CHO, bonded to H and O, and to N of the surface", "atoms_like_it_with_itself": 1, "bond_lengths_ang": {"H": [1.1], "O": [1.34], "surface N": [1.26]}, "height_over_the_clean_face's_outermost_heavy_atom_ang": 0.9, "doubt": "Its energy was slow to settle, probably as electrons drifted into a level that the hole pulls down. So every functional's value may include some or all of that transfer, and a measured line may be split, or lie higher. ", "binding_energy_eV": {"r²SCAN": 292.37, "HSE06": 292.53, "PBEsol": 292.24}, "shifts": [{"from": "free CO's C bonded to O", "eV": {"r²SCAN": -3.97, "HSE06": -3.98, "PBEsol": -4.15}, "initial-state_part_in_r²SCAN_eV": -0.95, "final-state_part_in_r²SCAN_eV": -3.02}], "in_r²SCAN": {"bader_charge_without_and_with_the_hole_e": [1.36, 0.06], "species'_gain_of_bader_electrons_with_the_hole": 1.32, "correction_for_the_hole's_images_already_included_eV": 2.16}}, {"line": "Si 2p3/2", "atom": "Si3", "which_is": "surface Si bonded to 3 O, and to O of the species", "atoms_like_it_with_itself": 1, "bond_lengths_ang": {"O": [1.6, 1.61, 1.61], "species O": [1.65]}, "height_over_the_clean_face's_outermost_heavy_atom_ang": -1.6, "binding_energy_eV": {"r²SCAN": 107.31, "HSE06": 107.34, "PBEsol": 107.09}, "shifts": [{"from": "the substrate's own line", "eV": {"r²SCAN": 0.29, "HSE06": 0.3, "PBEsol": 0.29}, "initial-state_part_in_r²SCAN_eV": 0.29, "final-state_part_in_r²SCAN_eV": 0.0}], "in_r²SCAN": {"bader_charge_without_and_with_the_hole_e": [3.23, 3.5], "correction_for_the_hole's_images_already_included_eV": 1.96}}, {"line": "N 1s", "atom": "N4", "which_is": "surface N bonded to H, and to C of the species", "atoms_like_it_with_itself": 1, "bond_lengths_ang": {"H": [1.02], "species C": [1.26]}, "height_over_the_clean_face's_outermost_heavy_atom_ang": 2.0, "doubt": "Its energy was slow to settle, probably as electrons drifted into a level that the hole pulls down. So every functional's value may include some or all of that transfer, and a measured line may be split, or lie higher. ", "binding_energy_eV": {"r²SCAN": 402.98, "HSE06": 403.06, "PBEsol": 402.99}, "in_r²SCAN": {"bader_charge_without_and_with_the_hole_e": [-1.27, -1.15], "correction_for_the_hole's_images_already_included_eV": 2.19}}], "agreement_of_the_functionals": {"shifts_whose_sign_they_agree_on": 4, "shifts_whose_sign_they_disagree_on": 0, "their_mean_span": "0.07 eV, or 3% of the shifts' mean size"}, "clean_face's_top_atoms'_binding_energies_in_r²SCAN_eV": ["N bonded to 2 H and Si, 0.0 Å deep: 403.10", "Si bonded to 3 O and N, 1.5 Å deep: 106.83", "O bonded to 2 Si, 1.4 Å deep: 536.55", "Si bonded to 4 O, 2.4 Å deep: 107.11", "N bonded to 2 H and Si, 0.4 Å deep: 403.08", "Si bonded to 3 O and N, 1.9 Å deep: 106.82", "O bonded to 2 Si, 1.9 Å deep: 536.37", "Si bonded to 4 O, 3.0 Å deep: 106.97"], "structure": {"about": "In Å, with z along the outward normal. The atoms with lines are numbered, and the rest of the species and the slab's nearest atoms follow.", "cell_ang": [[12.857, 0.0, 0.0], [-2.052, 12.692, 0.0], [0.0, 0.0, 21.0]], "atoms": ["O1 0.00 0.00 0.00", "C2 -0.72 0.42 1.05", "Si3 0.19 0.76 -1.45", "N4 -0.80 -0.30 2.08", "H -1.20 1.40 0.90", "H -1.37 0.17 2.78", "O 0.40 -0.42 -2.53", "O -1.13 1.60 -1.80", "O 1.47 1.73 -1.34", "H 0.02 -2.51 -0.04", "H -3.69 0.69 -0.06", "H -3.38 -0.85 0.56", "Si -2.34 1.57 -2.89", "Si 2.49 2.51 -2.34", "Si 1.43 -1.62 -2.88", "N -3.50 -0.28 -0.27", "H -3.34 3.63 0.94", "N -3.79 3.19 0.15", "O 1.92 2.32 -3.84", "O 2.62 -1.57 -1.80", "N 0.28 -3.47 -0.22"]}, "run_times": ["the ground state of a slab in VASP, in PBEsol and then r²SCAN and then HSE06, with its answer to a field (122 atoms): 1,112 s on 16 vCPUs (Intel Xeon).", "a core hole of a slab in VASP, in PBEsol and then r²SCAN and then HSE06, 4 runs (122 atoms): 626 to 779 s each on 16 vCPUs (AMD EPYC, Intel Xeon)."]}